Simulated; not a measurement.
{"formula": "Ti5VC3", "space_group": "Cmmm", "property": "relaxed structure and formation energy", "method": {"name": "r²SCAN", "program": "dft", "known_error": "On magnetic metals in our tests, it missed measured formation enthalpies by 0.08 eV per atom and volumes by 2% on average. Its competing phases and elements may have used any of our builds. Put on one zero, their energies agreed within 0.13 meV per atom in nine of ten, but about one magnetic run in fifty ended in another state."}, "notes": ["A learned potential took the relaxation's first steps, and DFT finished it. No distortion of lower symmetry was looked for, except any that an order of spins or orbitals brings, so the crystal may be unstable against one.", "The hull is built from a list of measured and predicted phases of these elements, in the same method. Most of those were relaxed by a learned potential and then loosely by DFT, which in a few left the potential's cell as it was.", "In our tests the cohesive energies of 22 transition metals missed by 0.4 eV per atom on average, and a compound carries its elements' errors in proportion.", "The states at the Fermi level are averaged over about 0.1 eV.", "A label such as Ti1 counts that element's sites, in the structure's order.", "The formation energy is relative to ω-Ti (lower in r²SCAN than its usual form), bcc V and graphite.", "Our list of phases has no other structure of this formula, so none was compared."], "caution": "Some of these results are doubtful; see the notes after them.", "structure": {"cell": {"a": 7.111, "b": 20.841, "c": 3.098}, "sites": [["Ti", "4g", 0.2973, 0, 0], ["Ti", "4j", 0, 0.0676, 0.5], ["Ti", "4j", 0, 0.2683, 0.5], ["Ti", "8p", 0.2023, 0.1649, 0], ["V", "4j", 0, 0.402, 0.5], ["C", "2a", 0, 0, 0], ["C", "2c", 0.5, 0, 0.5], ["C", "4i", 0, 0.3379, 0], ["C", "4j", 0, 0.168, 0.5]], "relaxed_in": "r²SCAN", "before_relaxation": {"source": "a calculated one from the Alexandria database", "space_group": "Cmmm", "cell": {"a": 7.13, "b": 20.941, "c": 3.105}, "sites": [["Ti", "4g", 0.2975, 0, 0], ["Ti", "4j", 0, 0.0676, 0.5], ["Ti", "4j", 0, 0.2685, 0.5], ["Ti", "8p", 0.202, 0.165, 0], ["V", "4j", 0, 0.402, 0.5], ["C", "2a", 0, 0, 0], ["C", "2c", 0.5, 0, 0.5], ["C", "4i", 0, 0.338, 0], ["C", "4j", 0, 0.1681, 0.5]]}}, "values": {"formation_energy_eV_per_atom": -0.697, "energy_above_hull_meV_per_atom": 58, "cohesive_energy_eV_per_atom": 6.36, "band_gap_eV": 0.0, "states_at_fermi_level_per_eV_per_atom": 0.56, "unenhanced_sommerfeld_coefficient_mJ_per_K2_per_mol_of_atoms": 1.33, "density_g_per_cm3": 4.72, "volume_Å3_per_atom": 12.75, "magnetic_order": "antiferromagnetic", "kind_of_order_is_decided_in_this_method": false, "net_moment_μB_per_formula_unit": 0.0, "dimensions_of_bonding": 3, "is_polar": false, "nearest_neighbours_Å": {"V–C": 2.04, "Ti–C": 2.09}, "neighbours": {"Ti1": "3 C (1 at 2.11 and 2 at 2.12 Å), 7 Ti (1 at 2.88, 4 at 2.98 and 2 at 3.10 Å) and 4 V at 2.94 Å", "Ti2": "3 C at 2.09 Å and 11 Ti at 2.82 to 3.10 Å", "Ti3": "3 C (1 at 2.09 and 2 at 2.12 Å), 1 V at 2.78 Å and 10 Ti (4 at 2.97, 4 at 3.02 and 2 at 3.10 Å)", "Ti4": "3 C (2 at 2.11 and 1 at 2.12 Å), 9 Ti at 2.88 to 3.10 Å and 2 V at 2.97 Å", "V": "3 C at 2.04 Å, 9 Ti (1 at 2.78, 4 at 2.94 and 4 at 2.97 Å) and 2 V at 3.10 Å", "C1 and C4": "6 Ti at 2.09 to 2.11 Å [CTi₆ octahedron, angles 85 to 95°]", "C2": "2 V at 2.04 Å and 4 Ti at 2.12 Å [CV₂Ti₄ octahedron, angles 86 to 94°]", "C3": "2 V at 2.04 Å and 4 Ti at 2.12 Å [CV₂Ti₄ octahedron, angles 84 to 98°]"}, "lowest_mixture_of_other_formulas": [{"formula": "Ti3C2", "space_group": "Fddd", "share_of_atoms": 0.833, "formation_energy_eV_per_atom": -0.903, "structure_is_from": "Alexandria"}, {"formula": "TiV2", "space_group": "I4/mmm", "share_of_atoms": 0.167, "formation_energy_eV_per_atom": -0.016, "structure_is_from": "Alexandria"}], "energy_above_that_mixture_meV_per_atom": 58}, "notes_on_the_results": {"notes": ["Through its 3 C, each Ti shares edges with 0 to 1 Ti and 0 to 1 V, and corners with 9 to 13 Ti (Ti–C–Ti 88 to 180°) and 0 to 4 V. Through its 3 C, V shares an edge with 1 Ti, and corners with 10 Ti and 3 V (V–C–V 98 to 180°).", "The magnetic order is undecided, since the lowest states are too close to rank with confidence. Only some starts reach its moments, and DFT often gives such a metal moments that the real one lacks, so this one's may not be real."]}, "run_times": {"relaxation_and_ground_state": ["The learned potential PET-OMat, first guess at the structure, which DFT may not use (18 atoms): 15 s on 4 vCPUs (Intel Xeon).", "r²SCAN single point, 4 runs (18 atoms): from 13 s (144 k-points, light settings) to 24 s (48 k-points, spin-polarised) on 4 vCPUs (AMD EPYC), summing to 71 s.", "r²SCAN single point, 18 runs: from 10 s (18 atoms, 144 k-points, spin-polarised, light settings) to 1.8 min (36 atoms, 240 k-points, spin-polarised) on 16 vCPUs (AMD EPYC), summing to 10 min.", "r²SCAN relaxation, 2 runs (5 steps): 14 s (18 atoms, 168 k-points) and 74 s (36 atoms, 98 k-points, spin-polarised) on 16 vCPUs (AMD EPYC).", "r²SCAN single point with band energies (36 atoms, 240 k-points, bands at 154 k-points, spin-polarised): 3.0 min on 16 vCPUs (AMD EPYC).", "Together these used 4.1 vCPU-hours."]}}